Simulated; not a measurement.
{"formula": "Ba3Al2S6", "space_group": "C2/c", "property": "refractive index and optical absorption", "method": {"name": "r²SCAN+rVV10 by independent particles, moved to HSE06's gap, without excitons, local fields, phonons or spin–orbit coupling", "program": "dft", "known_error": "In our tests on 54 crystals with direct gaps over 1.2 eV, it missed the refractive index measured below the gap by 3% on average, while Abbe numbers were about a quarter too high, and absorption near the edge was often only half the measured."}, "notes": ["Coordinates of k are in the reciprocal axes of the conventional cell.", "The remaining notes are on the crystal's structure and ground state.", "The gap in r²SCAN+rVV10 is typically 20 to 30% too narrow, by our tests."], "structure": {"cell": {"a": 9.053, "b": 14.452, "c": 8.983, "beta": 91.94}, "sites": [["Ba", "4e", 0, 0.0358, 0.25], ["Ba", "8f", 0.0987, 0.3627, 0.01], ["Al", "8f", 0.1831, 0.1652, 0.5672], ["S", "8f", 0.0587, 0.1433, 0.9565], ["S", "8f", 0.1833, 0.4503, 0.3366], ["S", "8f", 0.2273, 0.3069, 0.6675]], "relaxed_in": "r²SCAN+rVV10", "starting_structure": "a guess, made by putting other elements into another crystal's structure, and relaxing or resizing it with learned potentials"}, "values": {"refractive_index_at_long_wavelengths": 2.13, "electronic_permittivity": 4.53, "refractive_index_at_589_nm": 2.2, "refractive_index_at_589_nm_by_polarisation": {"at 12° from c": 2.17, "along b": 2.2, "at 10° from a": 2.23}, "birefringence_at_long_wavelengths": 0.052, "birefringence_at_589_nm": 0.059, "abbe_number": 22, "onset_of_direct_absorption_at_1_per_μm_eV": 4.28, "onset_above_band_gap_eV": 0.26, "onset_of_direct_absorption_at_10_per_μm_eV": 4.69, "direct_absorption_at_589_nm_per_μm": 0, "efficiency_of_an_ideal_solar_cell_0.5_μm_thick_by_direct_absorption_percent": 0.0}, "ground_state": {"method": "r²SCAN+rVV10", "program": "dft", "energy_above_hull_meV_per_atom": 3, "magnetic_order": "none"}, "notes_on_the_results": {"notes": ["Every transition is moved up by 0.64 eV, which makes the least direct gap 4.05 eV, as in HSE06. The band gap in HSE06 is 4.02 eV, and without phonons nothing is absorbed between the two.", "The transition across r²SCAN+rVV10's least direct gap, at a point near k = (0, 0.18, 0), is weak: its Kane energy 2|p|²/m is 0.12 eV, as a mean over polarisations. The first transition at that point whose mean Kane energy is 1 eV or more lies 0.65 eV higher.", "Some polarisation reaches 1 per μm at 4.15 eV, and at 4.41 eV all of them do, a spread of 0.25 eV. The first polarisation lies at 15° from a and the last along b, 90° apart.", "Up to 11 eV, the mean ε₂, smoothed, has a peak of 7.9 at 7.1 eV.", "The onsets share the error of HSE06's gap. In our tests on crystals other than halides to which it gave 4 to 6 eV, HSE06 missed 14 measured band gaps by 0.4 eV on average, nearly always too narrow, and 28 edges of absorption by as much, either way."]}, "run_times": {"this_property": ["HSE06 single point with band energies (22 atoms, 12 k-points, bands at 6 k-points): 32 s on 16 vCPUs (AMD EPYC).", "r²SCAN+rVV10 single point with independent-particle optics, 2 runs (22 atoms, 36 k-points): 22 s (1 k-point for the optics, 76 empty bands) and 4.1 min (136 empty bands) on 16 vCPUs (AMD EPYC).", "Together these used 80 vCPU-minutes."]}}